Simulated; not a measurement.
{"formula": "WTe3O12", "space_group": "P2", "property": "electric field gradients and quadrupole couplings", "method": {"name": "r²SCAN", "program": "dft", "known_error": "In our tests on 74 crystals, 83 quadrupole couplings of various elements lay typically 10% from the measured ones, and within 25% four times in five, though small ones can be far off."}, "notes": ["The gradients are for atoms at rest. Vzz is the tensor's principal value of largest size. A coupling is the size of eQVzz/h, for the isotope's tabulated quadrupole moment Q (Stone, IAEA, INDC(NDS)-0833, 2021). A site's number counts its element's sites in the structure's order.", "Spin–orbit coupling is left out, which can move the gradients at and beside W and Te. In our tests it moved some heavy elements' by next to nothing, and Bi's in Bi₂Se₃ by over half.", "We haven't compared a gradient at W with measurement, so the known error doesn't cover it.", "The remaining notes are on the crystal's structure and ground state.", "The gap in r²SCAN is typically 20 to 30% too narrow, by our tests."], "caution": "Some of these results are doubtful; see the notes after them.", "values": {"sites": {"W": {"Vzz_1e21_V_per_m2": 12.2, "asymmetry": 0.76}, "Te1": {"Vzz_1e21_V_per_m2": -8.33, "asymmetry": 0.02}, "Te2": {"Vzz_1e21_V_per_m2": -8.74, "asymmetry": 0.2}, "Te3": {"Vzz_1e21_V_per_m2": -6.07, "asymmetry": 0.17}, "O1": {"Vzz_1e21_V_per_m2": 9.88, "asymmetry": 0.32, "Vzz_axis": "at 21° to its shortest bond (to Te)", "isotope": "17O", "quadrupole_coupling_size_MHz": 6.12, "highest_NQR_line_MHz": 1.8}, "O2": {"Vzz_1e21_V_per_m2": 8.15, "asymmetry": 0.35, "Vzz_axis": "at 55° to its shortest bond (to W)", "isotope": "17O", "quadrupole_coupling_size_MHz": 5.05, "highest_NQR_line_MHz": 1.48}, "O3": {"Vzz_1e21_V_per_m2": 16.4, "asymmetry": 0.5, "Vzz_axis": "at 19° to its shortest bond (to Te)", "isotope": "17O", "quadrupole_coupling_size_MHz": 10.2, "highest_NQR_line_MHz": 2.92}, "O4": {"Vzz_1e21_V_per_m2": 10.6, "asymmetry": 0.37, "Vzz_axis": "towards a neighbouring Te", "isotope": "17O", "quadrupole_coupling_size_MHz": 6.59, "highest_NQR_line_MHz": 1.93}, "O5": {"Vzz_1e21_V_per_m2": 13.1, "asymmetry": 0.9, "Vzz_axis": "at 36° to its shortest bond (to Te)", "isotope": "17O", "quadrupole_coupling_size_MHz": 8.1, "highest_NQR_line_MHz": 2.18}, "O6": {"Vzz_1e21_V_per_m2": 13.0, "asymmetry": 0.94, "Vzz_axis": "at 34° to its shortest bond (to Te)", "isotope": "17O", "quadrupole_coupling_size_MHz": 8.02, "highest_NQR_line_MHz": 2.14}}}, "structure": {"cell": {"a": 4.89, "b": 8.403, "c": 5.17, "beta": 92.93}, "sites": [["W", "1a", 0, 0, 0], ["Te", "1b", 0, 0.1882, 0.5], ["Te", "1c", 0.5, 0.6809, 0], ["Te", "1d", 0.5, 0.4995, 0.5], ["O", "2e", 0.2027, 0.1638, 0.1957], ["O", "2e", 0.2094, 0.0283, 0.696], ["O", "2e", 0.2535, 0.3472, 0.6345], ["O", "2e", 0.2573, 0.8445, 0.1041], ["O", "2e", 0.285, 0.5204, 0.177], ["O", "2e", 0.2918, 0.6657, 0.675]], "relaxed_in": "r²SCAN", "starting_structure": "a calculated one from the Alexandria database"}, "ground_state": {"method": "r²SCAN", "program": "dft", "energy_above_hull_meV_per_atom": 73, "magnetic_order": "none"}, "notes_on_the_results": {"notes": ["By Löwdin's projections, O3's p orbital along the axis of Vzz holds 1.42 electrons, and the two across it 1.82 each on average; O5's p orbital along the axis of Vzz holds 1.43 electrons, and the two across it 1.77 each on average; O6's p orbital along the axis of Vzz holds 1.43 electrons, and the two across it 1.77 each on average. These counts move charge from anions to cations, so they compare only between sites with like neighbours, and to about 0.03 electron. In our tests such counts followed large changes of a gradient, but not always those of about 10%.", "Where the asymmetry is near 1, Vzz's sign and axis say little.", "The remaining notes are on the crystal's structure and ground state.", "Another structure of this formula, one from the Materials Project in space group P-1, lies 62 meV per atom below the crystal."]}, "run_times": {"this_property": ["r²SCAN single point with electric field gradients (16 atoms, 180 k-points): 11 s on 16 vCPUs (AMD EPYC).", "r²SCAN single point (16 atoms, 180 k-points): 15 s on 16 vCPUs (AMD EPYC).", "Together these used 6.9 vCPU-minutes."]}}